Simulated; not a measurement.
{"formula": "FePS", "space_group": "Pmn2_1", "property": "altermagnetism and spin splitting", "method": {"name": "r²SCAN", "program": "The DFT code and BoltzTraP2 26.3.1", "known_error": "Its classing of a given order agreed with a second analysis for all 137 antiferromagnets in our tests, and r²SCAN overstated the largest splitting by 40% in the one metal that we set against photoemission (Yang et al., arXiv:2405.12575)."}, "notes": ["These values belong to the calculated collinear order, which may well not be the real one, and another order would have others.", "The remaining notes are on the crystal's structure and ground state.", "r²SCAN can give a metal moments that are too large, or that the real one lacks, and can choose the wrong order."], "caution": "Some of these results are doubtful; see the notes after them.", "values": {"is_altermagnet": true, "largest_spin_moment_within_a_sphere_μB": 0.97, "wave_type": "d", "mean_splitting_in_the_top_1_eV_of_filled_states_eV": 0.091, "mean_splitting_in_the_bottom_1_eV_of_empty_states_eV": 0.065, "largest_splitting_in_those_filled_states_eV": 0.446, "largest_spin_polarisation_of_a_current_percent": 22, "is_clearly_below_other_sorts_of_order": false, "best_other_order_less_best_altermagnet_meV_per_magnetic_atom": 0.5}, "structure": {"cell": {"a": 3.141, "b": 4.658, "c": 5.519}, "sites": [["Fe", "2a", 0, 0.2488, 0], ["P", "2a", 0, 0.4357, 0.3701], ["S", "2a", 0, 0.0713, 0.6217]], "relaxed_in": "r²SCAN", "starting_structure": "a calculated one from the Open Quantum Materials Database"}, "ground_state": {"method": "r²SCAN", "program": "dft", "energy_above_hull_meV_per_atom": 28, "magnetic_order": "antiferromagnetic"}, "notes_on_the_results": {"notes": ["In the calculated order, spins are parallel out to 3.14 Å, and opposed in all of the Fe–Fe pairs at 3.94 Å and in none at 4.66 Å. The real crystal's pattern can be another.", "It is an altermagnet, of d-wave type. No translation or inversion takes one spin's atoms to the other's, but a twofold screw rotation does. So the two spins' bands are split, with a sign that changes across two surfaces through Γ. Of the orders that were searched, the best that isn't an altermagnet lies within 4 meV per Fe of it, which is too close to rank. An order that alternates from cell to cell is no altermagnet. For each of the 7 distinct ways to double the cell, the one that is most like this order was also run, with no atom moved from this order's own relaxed structure. The lowest of those, which alternates across the (001) planes, lies within 4 meV per Fe of it, which is too close to rank. The energy that is given for the best other order counts the lowest of the doubled cells too.", "The splittings leave out spin–orbit coupling, and are between each band and the same band of the other spin at its k-point. A mean splitting is over a mesh of 1,009 k-points that is skewed to keep off the planes where symmetry allows no splitting. The largest splitting found in the top 1 eV of the filled states is 0.45 eV, between −0.70 and −0.25 eV from the Fermi level, at a point near k = (0.15, 0.3, 0.27). Bands are paired in order of energy, which understates a splitting where they cross. By BoltzTraP2, at 300 K and with one relaxation time for both spins, a current is polarised by up to 22%, one way roughly along [0 2 1] and the other way roughly along [0 2 −1]. Here k is in the reciprocal axes of the conventional cell.", "The remaining notes are on the crystal's structure and ground state.", "The crystal lies 28 meV per atom above another structure of this formula, one from our own calculations in space group P2_1/c."]}, "run_times": {"this_property": ["r²SCAN single point with band energies (6 atoms, 1,152 k-points, bands at 504 k-points, spin-polarised): 20 s on 16 vCPUs (AMD EPYC).", "BoltzTraP2, band interpolation and Boltzmann transport for one spin (6 atoms, 3 bands, 2,352 irreducible k-points): 42 s on 16 vCPUs (Intel Xeon).", "r²SCAN single point, 2 runs (spin-polarised): 25 s (6 atoms, 512 k-points) and 25 s (12 atoms, 256 k-points) on 4 vCPUs.", "r²SCAN single point, 6 runs (12 atoms, 256 k-points, spin-polarised): 12 to 22 s each on 16 vCPUs, summing to 90 s.", "Together these used 44 vCPU-minutes."]}}